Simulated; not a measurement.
{"material": "amorphous Zr₀.₈Y₀.₂O₁.₉ on 4H-SiC", "family": "amorphous insulators on GaN and silicon carbide", "design": {"channel": "4H-SiC", "host": "Zr", "guest": "Y", "share": 0.2, "nitrogen": 0}, "what": "band alignment of amorphous Zr₀.₈Y₀.₂O₁.₉ on 4H-SiC(0001)", "method": "The line-up is the mean of 10 stacks in r²SCAN, and the insulator's edges are the median of 6 vibrating cells in dielectric-dependent PBE0. All were quenched with the learned potential PET-MAD. The channel's edges are HSE06's, with spin–orbit coupling. The code is our DFT code, but for the channel's lattice and spin–orbit shift and the permittivity, which are VASP's. The interfaces are abrupt, with no interlayer. A stack has a gap if r²SCAN gives it over 0.3 eV at its one k-point. The others are averaged in, and the barriers are unsound if they are the majority. The optical permittivity is from r²SCAN in VASP.", "check_against_measurements": {"summary": "Barriers for holes were compared with 18 photoemission values from three groups, mostly of simple oxides on GaN. A change of insulator within one group's values was 0.63 eV off, against 1.03 eV for predicting no change, but among the metal oxides alone it was hardly better than predicting no change. Barriers for electrons failed the same check (1.6 eV off, no better than no change), and oxynitrides, the interface's own dipole and the other properties are unchecked.", "properties": {"barrier for holes": {"bar": "missed, with an error in a change of 0.63 eV, where 0.5 was allowed and predicting no change gives 1.03", "least_change_taken_as_resolved": "0.65 eV"}}, "failed": {"barrier for electrons": "an error in a change of 1.63 eV, against a bar of 0.50 and 1.60 for predicting no change"}}, "known_limit": "Against 12 measured cases on GaN and SiC, ten of this method's conduction edges were within about 0.8 eV, as often high as low. MgO's was about 3 eV too low, and that of an oxide of Al and Ti 1.5 eV too high. So a change in the barrier for electrons between insulators was no better than predicting none.", "caveats": ["By our own rule, a cell is partly crystallised if its cations' strongest Bragg peak is over half a perfect crystal's. Glassy ones have 0.15 to 0.4 of it, and some lie between.", "The hybrid's gaps of these glasses can miss those of real films by about 2 eV either way. Silica's is 9.9 eV against a measured 8.9 (Afanas'ev and Stesmans, 2000), and MgO's barriers on GaN are 2.3 eV for holes and 0.1 for electrons, against a measured 1.2 and 2.8 (Supardan and colleagues, 2019)."], "percent_of_stacks_with_a_gap": 100.0, "channel_gap_ev": 3.137, "values": {"electron_barrier_ev": 0.37, "hole_barrier_ev": 2.086, "insulator_gap_ev": 5.593, "density_g_cm3": 5.352, "optical_permittivity": 4.465}, "standard_errors_of_sampling": {"electron_barrier_ev": 0.114, "hole_barrier_ev": 0.087, "insulator_gap_ev": 0.139, "density_g_cm3": 0.056, "optical_permittivity": 0.058}, "partly_crystallised_but_counted_with_the_rest": {"stacks": "0 of 10", "cells_of_the_glass": "1 of 6"}, "definitions": "The barrier for holes is the channel's valence edge less the insulator's, and that for electrons is the insulator's conduction edge less the channel's. By our own rule, the glass's valence edge passes over one filled level for every 20 anions, which in oxides usually puts it 0.2 to 0.7 eV under the highest, and with nitrogen can put it further. Its conduction edge passes over up to as many empty levels that are spread over fewer than ten atoms.", "run_times": ["r²SCAN and HSE06 on the channel's crystal in our DFT code (8 atoms): 8 s on 16 vCPUs (Intel Xeon).", "melt, quench and vibrations of the glass with PET-MAD, 6 runs (87 atoms): 726 to 2,023 s each on 4 vCPUs (AMD EPYC, Intel Xeon).", "r²SCAN relaxation of the glass in our DFT code, 6 runs (87 atoms): 100 to 357 s each on 16 vCPUs (AMD EPYC, Intel Xeon).", "levels of the glass in our DFT code, once with HSE06 and twice with dielectric-dependent PBE0, 6 runs (87 atoms): 132 to 382 s each on 16 vCPUs (AMD EPYC).", "melt and quench of the insulator on the channel with PET-MAD, 10 runs (267 atoms): 751 to 1,616 s each on 16 vCPUs (AMD EPYC, Intel Xeon).", "r²SCAN relaxation of the stack in our DFT code, 10 runs (363 atoms): 174 to 287 s each on 16 vCPUs (AMD EPYC, Intel Xeon)."]}